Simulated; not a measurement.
{"property": "adsorption energy", "adsorbate": "benzotriazole", "adsorbate_name": "benzotriazole", "adsorbate_formula": "C6H5N3", "surface": "bare monoclinic ZrO₂(-111)", "series": ["Adsorption of aromatic rings on bare monoclinic ZrO₂(-111), changing the ring", "Adsorption of benzotriazole on bare oxides, changing the oxide"], "definition": "The energy of the slab with one adsorbate, less those of the relaxed clean slab and the free adsorbate, so that a negative one means binding. It has no zero-point, thermal or spin–orbit term.", "method": "Plane-wave PAW DFT, with a dipole correction and Gaussian smearing of 0.01 eV, extrapolated to none. r²SCAN+rVV10 relaxed the slabs at a cutoff of 570 eV with the Γ point. rev-vdW-DF2, RPBE-D3, HSE06-D3 and ωB97M-V are self-consistent single points on those structures, at 510 eV (570 for ωB97M-V). D3 is the dftd3 library's, with zero damping for RPBE and Becke–Johnson damping for HSE06. The free adsorbate is in a box, at Γ, relaxed from a conformer that the learned potential OrbMol chose. The DFT code's cutoffs are the middle of a smooth edge, and its single points have its search for lower electronic states. The slab's runs have no spin, and that with the adsorbate was tested for a magnetic state.", "slab": "The slab was cut from the bulk crystal, with 3 trilayers, of which the lowest is held. Its back is bare and relaxed. Its cell has 72 O and 36 Zr, and one adsorbate on one side, which is 0.75 per nm².", "search": "The learned potential PET-MAD with D3 and another learned potential proposed poses from 240 starts and 64 further moves. DFT took a few steps in 10 trials, and went on to relax 5. The search was for the whole molecule, and didn't look for its reactions, whose products may lie much lower. Starts were put in contact, so a barrier may lie between the gas and a structure here.", "known_errors": "Against 25 measured energies of small molecules on bare MgO, TiO₂ and ZnO, r²SCAN+rVV10 passed our check. It missed them by 0.12 eV on average (20% of their mean), always binding too strongly, and changes between like cases by 0.08 eV (23%). The other methods' errors in the energies were 9% in rev-vdW-DF2, 17% in RPBE-D3, 24% in HSE06-D3 and 19% in ωB97M-V. In 76 adsorptions of molecules on silicon and, less often, its oxide and nitride, mostly weak ones, the mean differences from our values corrected to CCSD(T) were 8% (0.05 eV) for r²SCAN+rVV10, 10% for rev-vdW-DF2, 12% for ωB97M-V, 15% for RPBE-D3 and 17% for HSE06-D3. In 70 random cases, two searches that were at least as thorough as this one differed by over 0.05 eV in five (by up to 1.2 eV, or about 50%), and in a sixth only one of them found a minimum with the molecule whole. So a lower structure is missed in a few per cent or more. In 25 cases, 1.3 to 2 times the area moved the energy by 0.02 eV on average (1%), and 0.19 at most. In 27 cases on nine crystalline faces, a slab half as thick again moved it by 0.01 eV on average (1%) and 0.08 at most, but on rutile TiO₂(110) the thickness moved it by up to 0.3 eV (12%).", "adsorption_energy_eV": {"r²SCAN+rVV10": -1.71, "rev-vdW-DF2": -1.5, "RPBE-D3": -1.28, "HSE06-D3": -1.73, "ωB97M-V": -1.79}, "agreement": "The 5 functionals agree on the sign. They span 0.51 eV, or 30% of r²SCAN+rVV10's value.", "log10_of_the_desorption_rate_per_s": {"about": "Only an estimate, which takes the binding energy for the barrier. Its prefactor of 1e16 per second is assumed, and could be off by two or three powers of ten. Each 0.1 eV of error in the energy is about another, and r²SCAN+rVV10 mostly binds too strongly, so the true rate is probably higher, and may lie outside the range. A reaction may come first.", "150 °C": {"r²SCAN+rVV10": -4, "range_over_the_functionals": [-5, 1]}, "300 °C": {"r²SCAN+rVV10": 1, "range_over_the_functionals": [0, 5]}}, "in_r²SCAN+rVV10": {"geometry": {"about": "A bond here is a distance within 0.4 Å of the sum of two covalent radii, or 0.3 Å with H.", "binding": "2 of its N are each bonded to 1 Zr of the surface.", "bonds_to_the_surface": {"adsorbate N (which had bonds to 1 C and 1 N) to surface Zr (which had bonds to 6 O)": {"ang": [2.48], "bond_index_ICOBI": [0.28]}, "adsorbate N (which had bonds to 2 N) to surface Zr (which had bonds to 6 O)": {"ang": [2.59], "bond_index_ICOBI": [0.21]}}, "height_of_its_lowest_N_over_the_outermost_O_ang": 0.93, "its_most_changed_bonds_free_and_adsorbed_ang": {"N–N": [[1.359, 1.325], [1.288, 1.306]]}, "largest_move_in_the_slab_but_for_H_ang": {"O": 0.41}, "shortest_distance_to_its_periodic_images_ang": 6.49}, "parts_of_the_energy_eV": {"straining_the_slab": 0.44, "straining_the_adsorbate": 0.08, "between_its_periodic_images_without_the_slab": 0.0, "joining_the_two_in_those_shapes": -2.23}, "rVV10's_term_within_the_whole_eV": -0.53, "bader_charges_e": {"net_on_the_adsorbate's_atoms": 0.07, "at_its_closest_bonds_before_and_after": {"adsorbate N (which had bonds to 1 C and 1 N)": [-0.53, -0.69], "adsorbate N (which had bonds to 2 N)": [-0.05, -0.12], "surface Zr (which had bonds to 6 O)": [2.65, 2.66]}}, "dipole_of_the_free_adsorbate_debye": 4.06, "shift_of_the_vacuum_level_on_adsorption_eV": -1.22, "other_relaxed_structures": [{"binding": "Its C is near enough to the surface's Zr for a long or partial bond. It donates 1 hydrogen bond.", "closest_bonds": ["adsorbate C (which had bonds to 2 C and 1 H) to surface Zr (which had bonds to 6 O), 3.03 Å"], "energy_from_the_same_zero_eV": -1.33}], "structure": {"about": "In Å, from the slab's nearest atom, with z along the outward normal.", "cell_ang": [[11.97, 0.0, 0.0], [-4.981, 11.115, 0.0], [0.0, 0.0, 30.0]], "adsorbate": ["C 0.29 2.55 3.52", "C -0.45 3.61 4.08", "C -1.79 3.80 3.81", "C -2.37 2.88 2.94", "N -3.61 2.73 2.41", "N -3.64 1.74 1.53", "N -2.46 1.18 1.48", "C -1.63 1.83 2.35", "C -0.28 1.63 2.66", "H 1.34 2.45 3.77", "H 0.06 4.31 4.73", "H -2.35 4.62 4.23", "H -4.37 3.40 2.35", "H 0.27 0.80 2.24"], "nearest_atoms_of_the_slab": ["O 0.00 0.00 0.00", "Zr -1.93 0.45 -0.84", "Zr -5.09 1.67 -0.61", "O -3.13 2.30 -0.98", "O -2.98 4.68 0.52", "O -5.71 3.78 0.09", "O -3.89 -0.10 -0.56", "O 2.70 1.04 0.57", "Zr 1.19 1.95 -0.35", "O 0.01 3.85 0.09", "O -6.31 0.11 0.13", "Zr -4.47 5.66 -0.38", "O -0.68 2.00 -1.57", "Zr -1.85 3.93 -0.95"]}}, "orbital_levels_from_the_vacuum_eV": {"about": "A thin slab's edges differ from a thick crystal's, and may be those of either face. An empty level within 1.2 eV of the vacuum is left out.", "r²SCAN+rVV10": {"clean_slab_over_the_whole_zone": {"highest_filled": -6.85, "lowest_empty": -2.74}, "free_adsorbate": {"highest_filled": -6.32, "lowest_empty": -2.14}, "with_the_adsorbate_on_the_mesh": {"highest_filled": -5.67, "lowest_empty": -2.9, "shares_of_those_on_the_adsorbate": [0.0, 0.91]}}, "HSE06": {"clean_slab_over_the_whole_zone": {"highest_filled": -7.54, "lowest_empty": -2.34}, "free_adsorbate": {"highest_filled": -6.76, "lowest_empty": -1.8}, "with_the_adsorbate_on_the_mesh": {"highest_filled": -6.35, "lowest_empty": -2.52, "shares_of_those_on_the_adsorbate": [0.0, 0.91]}}}, "runs_below": "They are those on the slab with its adsorbate, and any that ran out of memory. The references' had like inputs, and are left out with their warnings. The first steps were stopped after six on purpose, which the DFT code can call a failure.", "run_times": ["relaxations with a learned potential, and not DFT (122 atoms): 43 s on one shared H100.", "search for poses with the learned potential PET-MAD-S 1.6.0 and D3 (122 atoms): 1,370 s on 16 vCPUs (Intel Xeon).", "r²SCAN+rVV10 first steps from several poses in the DFT code, 3 runs (122 atoms): 219 to 856 s each on 8 vCPUs (AMD EPYC, Intel Xeon).", "r²SCAN+rVV10 relaxation, 5 runs (122 atoms): 254 to 679 s each on 8 vCPUs (AMD EPYC, Intel Xeon).", "r²SCAN+rVV10 single point, 3 runs (122 atoms): 915 to 1,023 s each on 8 vCPUs (Intel Xeon).", "rev-vdW-DF2 and RPBE single points (122 atoms): 171 s on 8 vCPUs (Intel Xeon).", "HSE06 single point (122 atoms): 480 s on 8 vCPUs (AMD EPYC).", "run in the DFT code that needed more memory: 1,050 s on 8 vCPUs (AMD EPYC).", "ωB97M-V single point (122 atoms): 1,358 s on 16 vCPUs (AMD EPYC)."]}